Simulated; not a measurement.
{"material": "amorphous Sc₀.₇Y₀.₃O₁.₅ on GaN", "family": "amorphous insulators on GaN and silicon carbide", "design": {"channel": "GaN", "host": "Sc", "guest": "Y", "share": 0.3, "nitrogen": 0}, "what": "one cell of amorphous Sc₀.₇Y₀.₃O₁.₅", "formula": "Sc28Y12O60", "method": "Quenched from the melt with the learned potential PET-MAD, which also gave the vibrations, and relaxed with its cell in r²SCAN (our DFT code). The gap with vibrations is from one snapshot, so its difference from the gap at rest is noisy. A gap is at Γ. It passes over one filled level for every 20 anions, and up to as many empty ones that are spread over fewer than ten atoms. Our DFT code is version 0.2.0, and VASP is version 6.6.1, in our patched build r10. PET-MAD gives forces in two ways, as the gradient of its energy and by a quicker direct prediction, which needn't agree with it. This cell was quenched with the gradient, and the glasses in the method's own check against measurements with the direct forces. The optical permittivity is from r²SCAN in VASP.", "check_against_measurements": {"summary": "Barriers for holes were compared with 18 photoemission values from three groups, mostly of simple oxides on GaN. A change of insulator within one group's values was 0.63 eV off, against 1.03 eV for predicting no change, but among the metal oxides alone it was hardly better than predicting no change. Barriers for electrons failed the same check (1.6 eV off, no better than no change), and oxynitrides, the interface's own dipole and the other properties are unchecked.", "properties": {"barrier for holes": {"bar": "missed, with an error in a change of 0.63 eV, where 0.5 was allowed and predicting no change gives 1.03", "least_change_taken_as_resolved": "0.65 eV"}}, "failed": {"barrier for electrons": "an error in a change of 1.63 eV, against a bar of 0.50 and 1.60 for predicting no change"}}, "known_limit": "Against 12 measured cases on GaN and SiC, ten of this method's conduction edges were within about 0.8 eV, as often high as low. MgO's was about 3 eV too low, and that of an oxide of Al and Ti 1.5 eV too high. So a change in the barrier for electrons between insulators was no better than predicting none.", "caveats": ["By our own rule, a cell is partly crystallised if its cations' strongest Bragg peak is over half a perfect crystal's. Glassy ones have 0.15 to 0.4 of it, and some lie between.", "The hybrid's gaps of these glasses can miss those of real films by about 2 eV either way. Silica's is 9.9 eV against a measured 8.9 (Afanas'ev and Stesmans, 2000), and MgO's barriers on GaN are 2.3 eV for holes and 0.1 for electrons, against a measured 1.2 and 2.8 (Supardan and colleagues, 2019)."], "quench_ps": 13.8, "partly_crystallised": false, "density_g_cm3": 4.066, "optical_permittivity_zz": 4.066, "gap_ev": {"r2scan": 4.38, "hse06": 5.469, "dielectric_dependent_pbe0": 6.176, "dielectric_dependent_pbe0_with_vibrations": 5.843}, "cations": {"Sc": {"anions_around": 5.75, "median_bond_angstrom": 2.112}, "Y": {"anions_around": 6.417, "median_bond_angstrom": 2.299}}, "largest_force_left_ev_angstrom": 0.049, "structure_from_learned_potential": {"lattice_angstrom": [[11.043, 0.0, 0.0], [0.0, 11.043, 0.0], [0.0, 0.0, 11.043]], "sites_fractional": [["O", 0.1909, 0.6968, 0.0824], ["Y", 0.5211, 0.6749, 0.8217], ["O", 0.2385, 0.4263, 0.0508], ["O", 0.3188, 0.1965, 0.1007], ["Sc", 0.761, 0.574, 0.4182], ["Y", 0.2913, 0.81, 0.4924], ["O", 0.4149, 0.152, 0.4329], ["Sc", 0.6589, 0.1962, 0.0766], ["O", 0.0346, 0.6051, 0.851], ["O", 0.8689, 0.9175, 0.3572], ["Sc", 0.2309, 0.0636, 0.0095], ["O", 0.677, 0.4181, 0.4294], ["Y", 0.0265, 0.9942, 0.7437], ["O", 0.7583, 0.6091, 0.2446], ["O", 0.6202, 0.8041, 0.2006], ["Sc", 0.4966, 0.7511, 0.3143], ["Sc", 0.0865, 0.1328, 0.5105], ["Sc", 0.323, 0.8079, 0.0038], ["O", 0.7534, 0.8704, 0.017], ["Sc", 0.6443, 0.3952, 0.856], ["O", 0.3214, 0.7331, 0.8401], ["O", 0.5212, 0.2835, 0.9397], ["Y", 0.0238, 0.7776, 0.9729], ["Sc", 0.9344, 0.2233, 0.0181], ["O", 0.9032, 0.6648, 0.07], ["O", 0.7921, 0.0603, 0.6968], ["O", 0.9784, 0.9695, 0.5571], ["O", 0.2662, 0.5901, 0.5414], ["O", 0.6317, 0.0525, 0.92], ["Y", 0.0823, 0.4952, 0.4706], ["Y", 0.8688, 0.664, 0.7284], ["O", 0.0197, 0.6366, 0.5982], ["Sc", 0.0905, 0.4503, 0.9339], ["O", 0.2883, 0.1774, 0.8579], ["O", 0.0066, 0.3807, 0.0906], ["O", 0.274, 0.9337, 0.1463], ["O", 0.2308, 0.4247, 0.809], ["O", 0.9221, 0.8325, 0.8059], ["O", 0.1592, 0.9274, 0.8986], ["Y", 0.9536, 0.5325, 0.2049], ["Sc", 0.4475, 0.561, 0.5642], ["Sc", 0.8548, 0.221, 0.7672], ["Sc", 0.2959, 0.9257, 0.7614], ["O", 0.4956, 0.7466, 0.0146], ["O", 0.3571, 0.366, 0.2723], ["O", 0.1382, 0.8994, 0.3923], ["Y", 0.3869, 0.062, 0.2604], ["O", 0.0112, 0.8881, 0.1446], ["Sc", 0.58, 0.9215, 0.0482], ["Sc", 0.1621, 0.2619, 0.7326], ["O", 0.1754, 0.1777, 0.3368], ["O", 0.9979, 0.1933, 0.6603], ["O", 0.9014, 0.446, 0.3842], ["O", 0.9252, 0.1655, 0.4108], ["O", 0.3093, 0.7141, 0.3106], ["O", 0.5359, 0.2056, 0.6803], ["O", 0.456, 0.7336, 0.6311], ["Sc", 0.5322, 0.4134, 0.308], ["Sc", 0.345, 0.319, 0.9521], ["O", 0.8016, 0.7099, 0.5391], ["O", 0.1951, 0.0771, 0.6586], ["O", 0.7692, 0.285, 0.9434], ["Sc", 0.6304, 0.6344, 0.1018], ["O", 0.4367, 0.9054, 0.394], ["O", 0.643, 0.5536, 0.9403], ["Y", 0.8271, 0.8068, 0.1965], ["O", 0.4486, 0.9862, 0.6893], ["Sc", 0.7736, 0.9513, 0.8512], ["Y", 0.2947, 0.5502, 0.1964], ["O", 0.6564, 0.9443, 0.5148], ["Y", 0.1897, 0.634, 0.7232], ["O", 0.9111, 0.0787, 0.8954], ["O", 0.4567, 0.3958, 0.4883], ["O", 0.5551, 0.0633, 0.1576], ["Sc", 0.7861, 0.2801, 0.3471], ["O", 0.1854, 0.8262, 0.6579], ["O", 0.0223, 0.3016, 0.8598], ["Sc", 0.6178, 0.3324, 0.5844], ["O", 0.0862, 0.1474, 0.0965], ["Sc", 0.3116, 0.2944, 0.4344], ["O", 0.6465, 0.3148, 0.2143], ["O", 0.7527, 0.3666, 0.7071], ["O", 0.3974, 0.9674, 0.9347], ["O", 0.4993, 0.5692, 0.21], ["O", 0.1684, 0.3226, 0.55], ["Sc", 0.1522, 0.807, 0.2362], ["Sc", 0.5281, 0.0695, 0.5462], ["Sc", 0.6308, 0.7858, 0.5792], ["Sc", 0.4857, 0.1101, 0.8275], ["O", 0.6877, 0.1876, 0.478], ["Sc", 0.8108, 0.0421, 0.5106], ["O", 0.8349, 0.1668, 0.1697], ["O", 0.6838, 0.7725, 0.7562], ["O", 0.5358, 0.4973, 0.7137], ["O", 0.1395, 0.4632, 0.2857], ["Y", 0.9914, 0.059, 0.253], ["Sc", 0.1767, 0.2944, 0.1829], ["O", 0.5754, 0.6495, 0.4462], ["Sc", 0.978, 0.8099, 0.4662], ["O", 0.0127, 0.6915, 0.3253]]}, "structure_after_r2scan": {"lattice_angstrom": [[11.02, 0.108, -0.211], [0.108, 10.88, 0.275], [-0.211, 0.275, 11.204]], "sites_fractional": [["O", 0.1958, 0.6975, 0.0817], ["Y", 0.5234, 0.6807, 0.8158], ["O", 0.2318, 0.4264, 0.052], ["O", 0.3165, 0.1937, 0.1004], ["Sc", 0.7616, 0.5839, 0.4141], ["Y", 0.2915, 0.8119, 0.4902], ["O", 0.4213, 0.1478, 0.4406], ["Sc", 0.6674, 0.1918, 0.0842], ["O", 0.0324, 0.6074, 0.8514], ["O", 0.8656, 0.9111, 0.3524], ["Sc", 0.2321, 0.0605, 0.0119], ["O", 0.6744, 0.4302, 0.4328], ["Y", 0.021, 0.992, 0.7386], ["O", 0.7605, 0.6061, 0.2384], ["O", 0.6177, 0.8017, 0.1976], ["Sc", 0.4894, 0.7464, 0.3041], ["Sc", 0.0815, 0.1479, 0.5112], ["Sc", 0.3219, 0.806, 0.9952], ["O", 0.7457, 0.8491, 0.0079], ["Sc", 0.6406, 0.3929, 0.8563], ["O", 0.3257, 0.7329, 0.8358], ["O", 0.5167, 0.2862, 0.9456], ["Y", 0.0229, 0.7765, 0.9736], ["Sc", 0.9346, 0.2077, 0.0137], ["O", 0.9168, 0.6579, 0.076], ["O", 0.794, 0.0569, 0.6925], ["O", 0.9802, 0.9704, 0.5521], ["O", 0.2621, 0.597, 0.5503], ["O", 0.6365, 0.0533, 0.9224], ["Y", 0.0878, 0.5104, 0.4687], ["Y", 0.867, 0.6626, 0.7236], ["O", 0.0197, 0.6426, 0.5987], ["Sc", 0.0813, 0.446, 0.9353], ["O", 0.2869, 0.1811, 0.8609], ["O", 0.0035, 0.3695, 0.0924], ["O", 0.2843, 0.9268, 0.1466], ["O", 0.222, 0.4271, 0.8123], ["O", 0.9195, 0.8306, 0.8038], ["O", 0.165, 0.9235, 0.8974], ["Y", 0.9533, 0.5189, 0.2088], ["Sc", 0.4434, 0.5672, 0.5587], ["Sc", 0.8525, 0.2235, 0.7638], ["Sc", 0.2948, 0.9386, 0.7557], ["O", 0.4966, 0.7452, 0.0086], ["O", 0.3619, 0.3506, 0.2688], ["O", 0.1319, 0.8966, 0.3809], ["Y", 0.3982, 0.0636, 0.2627], ["O", 0.0111, 0.8837, 0.1424], ["Sc", 0.5759, 0.9205, 0.0446], ["Sc", 0.1566, 0.2661, 0.7341], ["O", 0.1736, 0.1774, 0.3435], ["O", 0.9902, 0.2016, 0.6556], ["O", 0.9019, 0.4477, 0.3954], ["O", 0.9205, 0.165, 0.4045], ["O", 0.3049, 0.6974, 0.319], ["O", 0.5532, 0.224, 0.7003], ["O", 0.4547, 0.7413, 0.622], ["Sc", 0.533, 0.4047, 0.3091], ["Sc", 0.3401, 0.3211, 0.9562], ["O", 0.7996, 0.7155, 0.5338], ["O", 0.1907, 0.0839, 0.6649], ["O", 0.7684, 0.2799, 0.9407], ["Sc", 0.6259, 0.6324, 0.0985], ["O", 0.4317, 0.8952, 0.3806], ["O", 0.6344, 0.548, 0.9423], ["Y", 0.8286, 0.8033, 0.1899], ["O", 0.4529, 0.0019, 0.6993], ["Sc", 0.7701, 0.947, 0.8481], ["Y", 0.2922, 0.5428, 0.1961], ["O", 0.6495, 0.9577, 0.5113], ["Y", 0.1878, 0.6378, 0.7271], ["O", 0.9122, 0.0717, 0.8896], ["O", 0.4535, 0.4012, 0.4846], ["O", 0.5569, 0.0617, 0.1547], ["Sc", 0.7873, 0.2955, 0.3699], ["O", 0.1897, 0.8353, 0.6524], ["O", 0.018, 0.2977, 0.8588], ["Sc", 0.6214, 0.3541, 0.5939], ["O", 0.0899, 0.1362, 0.1019], ["Sc", 0.3107, 0.2916, 0.4332], ["O", 0.6599, 0.3085, 0.2275], ["O", 0.76, 0.3881, 0.7118], ["O", 0.401, 0.9701, 0.9378], ["O", 0.4969, 0.5639, 0.2083], ["O", 0.1703, 0.3235, 0.5491], ["Sc", 0.1583, 0.8033, 0.2324], ["Sc", 0.5426, 0.0916, 0.5682], ["Sc", 0.6269, 0.7906, 0.5676], ["Sc", 0.485, 0.12, 0.8382], ["O", 0.6939, 0.203, 0.4995], ["Sc", 0.81, 0.0416, 0.509], ["O", 0.8362, 0.1349, 0.1486], ["O", 0.6842, 0.7717, 0.7448], ["O", 0.5353, 0.5019, 0.708], ["O", 0.1429, 0.4527, 0.2898], ["Y", 0.9941, 0.0484, 0.2593], ["Sc", 0.1735, 0.2868, 0.1822], ["O", 0.5748, 0.655, 0.4438], ["Sc", 0.9795, 0.8074, 0.4644], ["O", 0.0146, 0.6796, 0.3333]]}, "run_times": ["r²SCAN and HSE06 on the channel's crystal in our DFT code (4 atoms): 11 s on 16 vCPUs (Intel Xeon).", "melt and quench of the insulator on the channel with PET-MAD, 10 runs (287 atoms): 957 to 1,281 s each on 16 vCPUs (AMD EPYC, Intel Xeon).", "r²SCAN relaxation of the stack in our DFT code, 10 runs (377 atoms): 318 to 1,004 s each on 16 vCPUs (AMD EPYC, Intel Xeon).", "melt, quench and vibrations of the glass with PET-MAD, on its energy's gradient, 6 runs (100 atoms): 3,804 to 4,006 s each on 4 vCPUs (AMD EPYC).", "r²SCAN relaxation of the glass in our DFT code, 6 runs (100 atoms): 79 to 200 s each on 16 vCPUs (AMD EPYC, Intel Xeon).", "levels of the glass in our DFT code, once with HSE06 and twice with dielectric-dependent PBE0, 6 runs (100 atoms): 194 to 535 s each on 16 vCPUs (AMD EPYC, Intel Xeon)."]}